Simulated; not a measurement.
{"formula": "SrBiO(AsO4)", "space_group": "P-1", "property": "electric field gradients and quadrupole couplings", "method": {"name": "r²SCAN", "program": "dft", "known_error": "In our tests on 74 crystals, 83 quadrupole couplings of various elements lay typically 10% from the measured ones, and within 25% four times in five, though small ones can be far off."}, "notes": ["The gradients are for atoms at rest. Vzz is the tensor's principal value of largest size. A coupling is the size of eQVzz/h, for the isotope's tabulated quadrupole moment Q (Stone, IAEA, INDC(NDS)-0833, 2021, and for Bi arXiv:2503.19488). A site's number counts its element's sites in the structure's order. The gradients are calculated with harder PAW data than usual, which can change the gradients at elements other than Bi by about a tenth.", "Spin–orbit coupling is left out, which can move the gradients at and beside Bi. In our tests it moved some heavy elements' by next to nothing, and Bi's in Bi₂Se₃ by over half.", "The remaining notes are on the crystal's structure and ground state.", "With spin–orbit coupling a gap in r²SCAN is usually too narrow, so it needn't be nearer the real one than the gap without."], "structure": {"cell": {"a": 5.859, "b": 7.063, "c": 7.11, "alpha": 105.67, "beta": 110.55, "gamma": 100.45}, "sites": [["Sr", "2i", 0.1816, 0.115, 0.3287], ["Bi", "2i", 0.4087, 0.7448, 0.9646], ["As", "2i", 0.1802, 0.656, 0.3672], ["O", "2i", 0.0433, 0.226, 0.6315], ["O", "2i", 0.0533, 0.4061, 0.2003], ["O", "2i", 0.2602, 0.9941, 0.969], ["O", "2i", 0.3716, 0.6666, 0.6154], ["O", "2i", 0.3885, 0.8006, 0.3034]], "relaxed_in": "r²SCAN", "starting_structure": "a guess, made by putting other elements into another crystal's structure, and relaxing or resizing it with learned potentials"}, "values": {"sites": {"Sr": {"Vzz_1e21_V_per_m2": 3.52, "asymmetry": 0.51, "isotope": "87Sr", "quadrupole_coupling_size_MHz": 26.0, "highest_NQR_line_MHz": 4.24}, "Bi": {"Vzz_1e21_V_per_m2": -78.5, "asymmetry": 0.39, "Vzz_axis": "at 14° to its shortest bond (to O)", "isotope": "209Bi", "quadrupole_coupling_size_MHz": 801, "highest_NQR_line_MHz": 132}, "As": {"Vzz_1e21_V_per_m2": 4.35, "asymmetry": 0.8, "isotope": "75As", "quadrupole_coupling_size_MHz": 32.7, "highest_NQR_line_MHz": 18.0}, "O1": {"Vzz_1e21_V_per_m2": 12.4, "asymmetry": 0.05, "isotope": "17O", "quadrupole_coupling_size_MHz": 7.7, "highest_NQR_line_MHz": 2.31}, "O2": {"Vzz_1e21_V_per_m2": 12.1, "asymmetry": 0.29, "isotope": "17O", "quadrupole_coupling_size_MHz": 7.49, "highest_NQR_line_MHz": 2.21}, "O3": {"Vzz_1e21_V_per_m2": 7.26, "asymmetry": 0.48, "isotope": "17O", "quadrupole_coupling_size_MHz": 4.49, "highest_NQR_line_MHz": 1.29}, "O4": {"Vzz_1e21_V_per_m2": 12.6, "asymmetry": 0.24, "isotope": "17O", "quadrupole_coupling_size_MHz": 7.79, "highest_NQR_line_MHz": 2.31}, "O5": {"Vzz_1e21_V_per_m2": 12.0, "asymmetry": 0.2, "isotope": "17O", "quadrupole_coupling_size_MHz": 7.44, "highest_NQR_line_MHz": 2.22}}}, "ground_state": {"method": "r²SCAN", "program": "dft", "energy_above_hull_meV_per_atom": 0, "magnetic_order": "none"}, "notes_on_the_results": {"notes": ["By Löwdin's projections, Bi's p orbital along the axis of Vzz holds 0.68 electrons, and the two across it 0.48 each on average. These counts move charge from anions to cations, so they compare only between sites with like neighbours, and to about 0.03 electron. In our tests such counts followed large changes of a gradient, but not always those of about 10%.", "The remaining notes are on the crystal's structure and ground state.", "Without spin–orbit coupling, a wide gap in r²SCAN of an oxide of Bi is typically within about 10% of the measured edge of absorption."]}, "run_times": {"this_property": ["r²SCAN single point with electric field gradients (16 atoms, 180 k-points, 800 eV cutoff): 31 s on 16 vCPUs (AMD EPYC).", "r²SCAN single point (16 atoms, 180 k-points): 15 s on 16 vCPUs (AMD EPYC).", "Together these used 12 vCPU-minutes."]}}